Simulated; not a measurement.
{"formula": "C16H13ClOS", "space_group": "Cc", "property": "relaxed structure and formation energy", "method": {"name": "r²SCAN+rVV10", "program": "dft", "known_error": "On molecular and organic crystals with hydrogen in our tests, none with a Hubbard U, it put 14 formation energies 0.1 eV per atom below their measured enthalpies, and made volumes 5% too small, on average. Its competing phases and elements may have used any of our builds. Put on one zero, their energies agreed within 0.13 meV per atom in nine of ten, but about one magnetic run in fifty ended in another state."}, "notes": ["The hull is built from a list of measured and predicted phases of these elements, in the same method. Most of those were relaxed by a learned potential and then loosely by DFT, which in a few left the potential's cell as it was.", "The formation energy leaves out zero-point energy, which matters with so much hydrogen.", "The cohesive energy is relative to free atoms, and not to free molecules.", "An organic compound can lie far above the hull and still keep, since its bonds change only over high barriers.", "The groups are judged by their atoms' distances, and leave out bonds to metals.", "A label such as C1 counts that element's sites, in the structure's order.", "The formation energy is relative to graphite, H₂ molecules, O₂ molecules, orthorhombic S₈ and Cl₂ molecules.", "Our list of phases has no other structure of this formula, so none was compared."], "caution": "Some of these results are doubtful; see the notes after them.", "structure": {"cell": {"a": 33.157, "b": 6.83, "c": 5.759, "beta": 91.03}, "sites": [["C", "4a", 0, 0.1689, 0], ["C", "4a", 0.0046, 0.3301, 0.5609], ["C", "4a", 0.0374, 0.1888, 0.8995], ["C", "4a", 0.0401, 0.271, 0.6782], ["C", "4a", 0.1224, 0.2272, 0.7474], ["C", "4a", 0.2355, 0.2638, 0.3255], ["C", "4a", 0.2428, 0.1858, 0.5454], ["C", "4a", 0.2667, 0.3271, 0.1864], ["C", "4a", 0.2823, 0.1753, 0.6272], ["C", "4a", 0.3061, 0.3114, 0.2688], ["C", "4a", 0.3143, 0.2377, 0.4909], ["C", "4a", 0.3559, 0.2344, 0.5925], ["C", "4a", 0.3897, 0.2353, 0.4325], ["C", "4a", 0.4271, 0.2804, 0.512], ["C", "4a", 0.4644, 0.2709, 0.3866], ["C", "4a", 0.4675, 0.1915, 0.1621], ["H", "4a", 0.0066, 0.396, 0.3904], ["H", "4a", 0.064, 0.1406, 0.9951], ["H", "4a", 0.119, 0.3121, 0.9063], ["H", "4a", 0.12, 0.0706, 0.7829], ["H", "4a", 0.1516, 0.2592, 0.6731], ["H", "4a", 0.2181, 0.135, 0.6501], ["H", "4a", 0.2602, 0.3875, 0.0162], ["H", "4a", 0.289, 0.1175, 0.7987], ["H", "4a", 0.3303, 0.3581, 0.1577], ["H", "4a", 0.384, 0.1972, 0.2521], ["H", "4a", 0.4298, 0.3252, 0.6931], ["H", "4a", 0.4406, 0.1421, 0.0687], ["H", "4a", 0.4982, 0.3942, 0.6721], ["O", "4a", 0.3607, 0.2318, 0.8053], ["S", "4a", 0.0856, 0.3058, 0.5341], ["Cl", "4a", 0.1862, 0.2819, 0.2184]], "relaxed_in": "r²SCAN+rVV10", "before_relaxation": {"source": "a measured one from the Crystallography Open Database", "space_group": "Cc", "cell": {"a": 33.371, "b": 6.977, "c": 5.823, "beta": 90.38}, "sites": [["C", "4a", 0, 0.1687, 0], ["C", "4a", 0.0063, 0.3304, 0.5688], ["C", "4a", 0.0376, 0.1871, 0.9008], ["C", "4a", 0.0412, 0.2694, 0.6847], ["C", "4a", 0.1231, 0.228, 0.7503], ["C", "4a", 0.2375, 0.2644, 0.324], ["C", "4a", 0.2439, 0.1857, 0.5402], ["C", "4a", 0.2689, 0.3272, 0.1885], ["C", "4a", 0.2828, 0.1744, 0.6213], ["C", "4a", 0.3079, 0.3115, 0.2719], ["C", "4a", 0.3151, 0.2367, 0.4902], ["C", "4a", 0.3563, 0.2303, 0.5914], ["C", "4a", 0.3909, 0.2309, 0.435], ["C", "4a", 0.4272, 0.2773, 0.5138], ["C", "4a", 0.4652, 0.2699, 0.3898], ["C", "4a", 0.4693, 0.1891, 0.1691], ["H", "4a", 0.0084, 0.3855, 0.4201], ["H", "4a", 0.0608, 0.1434, 0.9806], ["H", "4a", 0.1186, 0.2979, 0.8938], ["H", "4a", 0.1204, 0.0901, 0.778], ["H", "4a", 0.1501, 0.2555, 0.6939], ["H", "4a", 0.2222, 0.1408, 0.6297], ["H", "4a", 0.2638, 0.3802, 0.0408], ["H", "4a", 0.2877, 0.123, 0.7699], ["H", "4a", 0.3297, 0.3519, 0.1797], ["H", "4a", 0.3874, 0.1982, 0.2778], ["H", "4a", 0.4286, 0.3203, 0.6685], ["H", "4a", 0.4461, 0.1474, 0.0882], ["H", "4a", 0.4981, 0.3876, 0.648], ["O", "4a", 0.3605, 0.2269, 0.8008], ["S", "4a", 0.0868, 0.3021, 0.5398], ["Cl", "4a", 0.1887, 0.2832, 0.2173]]}}, "values": {"formation_energy_eV_per_atom": -0.061, "energy_above_hull_meV_per_atom": 191, "cohesive_energy_eV_per_atom": 5.09, "band_gap_eV": 1.84, "gap_is_direct": true, "least_direct_gap_eV": 1.84, "density_g_per_cm3": 1.47, "volume_Å3_per_atom": 10.19, "magnetic_order": "none", "covalent_groups_of_non_metals_per_formula_unit": {"C16H13ClOS": 1}, "dimensions_of_bonding": 0, "is_polar": true, "nearest_neighbours_Å": {"C–H": 1.08, "C–O": 1.23, "C–C": 1.35, "C–Cl": 1.74, "C–S": 1.75}, "neighbours": {"C1, C2, C3, C7, C8, C9, C10, C13, C14 and C16": "1 H at 1.08 to 1.09 Å and 2 C at 1.35 to 1.46 Å (C–C–C 118 to 128°)", "C4": "2 C at 1.40 and 1.41 Å (119° apart) and 1 S at 1.75 Å", "C5": "3 H at 1.09 Å and 1 S at 1.80 Å", "C6": "2 C at 1.39 Å (122° apart) and 1 Cl at 1.74 Å", "C11 and C15": "3 C at 1.40 to 1.49 Å", "C12": "1 O at 1.23 Å and 2 C at 1.46 and 1.49 Å", "H1, H2, H3, H4, H5, H6, H7, H8, H9, H10, H11, H12 and H13": "1 C at 1.08 to 1.09 Å", "O": "1 C at 1.23 Å", "S": "2 C at 1.75 and 1.80 Å (102° apart)", "Cl": "1 C at 1.74 Å"}, "lowest_mixture_of_other_formulas": [{"formula": "C", "share_of_atoms": 0.422}, {"formula": "CH4", "space_group": "I-43m", "share_of_atoms": 0.391, "formation_energy_eV_per_atom": -0.258, "structure_is_from": "the Materials Project"}, {"formula": "(H3O)Cl", "space_group": "R3m", "share_of_atoms": 0.156, "formation_energy_eV_per_atom": -0.969, "structure_is_from": "the Materials Project"}, {"formula": "S", "share_of_atoms": 0.031}], "energy_above_that_mixture_meV_per_atom": 191}, "measured": ["Measured at 120 K: a = 33.371 Å, b = 6.977 Å, c = 5.823 Å and β = 90.38° (Harrison et al., Acta Crystallographica E, 2006; COD 2211098). The relaxed volume is 3.8% smaller. In the measured cell, the relaxed fractional coordinates put every atom but H within 0.07 Å of its measured place, and every H within 0.20 Å. A measured place of H is often rough, above all where it was found with X-rays, which hardly see H and put it too near the atom that it is bonded to."], "notes_on_the_results": {"notes": ["DFT reaches this structure both by itself and after a learned potential has taken the relaxation's first steps. No distortion of lower symmetry was looked for, except any that an order of spins or orbitals brings, so the crystal may be unstable against one.", "The strongest bonds, judged by their lengths, form separate C₁₆H₁₃OSCl groups, and the shortest contact between those is H–H at 2.36 Å. Between atoms other than H it is C–O at 3.30 Å.", "No moments survive from a start with parallel spins.", "The band gap is direct, at Γ. The valence bands are as high at the zone-boundary point k = (1, 0, 0), to within 0.01 eV. Here k is in the reciprocal axes of the conventional cell.", "In our tests on crystals of molecules, so narrow a gap in r²SCAN+rVV10 was typically 25 to 40% narrower than HSE06's, which may itself be too narrow."]}, "run_times": {"relaxation_and_ground_state": ["The learned potential PET-MAD, first guess at the structure, which DFT may not use (64 atoms): 35 s on 4 vCPUs (AMD EPYC).", "r²SCAN+rVV10 single point, 2 runs (64 atoms, 20 k-points, spin-polarised): 22 to 44 s each on 16 vCPUs (Intel Xeon).", "r²SCAN+rVV10 relaxation, 4 runs (64 atoms): from 13 s (20 k-points, 2 steps) to 71 s (20 k-points, 12 steps) on 16 vCPUs (Intel Xeon), summing to 3.1 min.", "r²SCAN+rVV10 single point with band energies, 2 runs (64 atoms, 20 k-points): 20 s (bands at 10 k-points) and 23 s (bands at 33 k-points) on 16 vCPUs (Intel Xeon).", "Together these used 81 vCPU-minutes."]}}